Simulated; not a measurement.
{"formula": "TmCd", "space_group": "Pm-3m", "property": "sound speeds, the Debye temperature, and rough estimates of the thermal conductivity", "method": {"name": "Christoffel's equation for sound, starting from the crystal as relaxed in MS2", "program": "VASP 6.6.1", "run_in": "MS2", "by_quantity": ["Debye temperature, longitudinal speed of sound, transverse speed of sound: MS2, from the elastic constants"], "in_general": "The elastic constants, from strained cells in the ground state's own method, give the speeds and the Debye temperature. Cahill's model gives the conductivity of a glass, and Slack's formula a rough one for the crystal, with no scattering calculated and the anharmonicity guessed from Poisson's ratio. In our test on 51 measured crystals, with r²SCAN's elastic constants, Slack's was typically off by a factor of 2.6, either way. The ground state's own program gives the stresses. Our own scripts fit the elastic constants to them, and apply the published formulas.", "caveats": ["Our PAW files hold the 4f electrons of Tm in the core, as those of a trivalent ion, so its 4f moments and levels are left out unless a method treats that shell by name."]}, "values": {"longitudinal_sound_speed_of_a_polycrystal_in_km/s": 3.38, "shear_sound_speed_of_a_polycrystal_in_km/s": 1.8, "Debye_mean_of_the_sound_speeds_in_km/s": 1.96, "highest_sound_speed_in_any_direction_in_km/s": 3.77, "lowest_sound_speed_in_any_direction_in_km/s": 1.23, "acoustic_impedance_of_a_polycrystal_in_MRayl": 32.7, "Debye_temperature_from_the_elastic_constants_in_K": 201, "least_lattice_thermal_conductivity_at_300_K_by_Cahill's_model_in_W/(m_K)": 0.45, "lattice_thermal_conductivity_at_300_K_by_Slack's_formula_in_W/(m_K)": null}, "structure": {"cell": {"a": 3.642}, "sites": [["Tm", "1a", 0, 0, 0], ["Cd", "1b", 0.5, 0.5, 0.5]], "relaxed_in": "MS2", "starting_structure": "a measured one from the Crystallography Open Database"}, "notes_on_the_results": {"notes": ["Sound, from the elastic constants by VASP's MS2: in a polycrystal 3.38 km/s lengthwise and 1.80 in shear, from a bulk modulus of 68.7 GPa, a shear modulus of 31.3 GPa and a density of 9.67 g/cm³. Its acoustic impedance is 32.7 MRayl.", "The three waves' speeds in km/s are 3.02, 2.31 and 2.31 along a. Over all directions they range from 1.23 to 3.77.", "Debye temperature: 201 K, from a mean speed of 1.96 km/s, which is over the single crystal's directions and weights the slowest waves most.", "Cahill's model gives 0.45 W/(m K) at 300 K for the conductivity that its lattice would have as a glass, which is roughly the least that it could have.", "In MS2 it is a metal, whose electrons carry and scatter heat, so Slack's estimate is left out."]}, "run_times": {"this_calculation": ["The learned potential PET-OMat, finite-difference Hessian to precondition DFT's relaxation, 2 runs (2 atoms): 1 s each on 4 vCPUs (AMD EPYC).", "VASP, MS2 relaxation in a fixed cell for the elastic constants, 2 runs (2 atoms, 22×22×22 k-mesh, 1 step): 3.8 to 4.3 min each on 16 vCPUs (Intel Xeon).", "Together these used 2.2 vCPU-hours."]}}